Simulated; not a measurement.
{"formula": "TiCuBi", "space_group": "Pmma", "property": "optical response and colour of a metal", "method": {"name": "r²SCAN+rVV10", "program": "dft", "known_error": "In our tests on 21 metals, its reflectance near 633 nm missed the measured one by 4 percentage points in the median, but by 19 to 28 in copper, TiN and AuAl₂, and in an earlier test by 38 in VN."}, "notes": ["The spectrum is that of independent particles, without local fields or spin–orbit coupling. The free electrons' damping isn't calculated, but taken as 0.1 eV. The transitions between bands are smeared by 0.1 eV, and their lifetimes, which would smooth peaks and dips, are left out.", "A reflectance is a flat surface's at normal incidence, and the colour is that of its mirror reflection in daylight. They and ε are means over polarisations. The film is free-standing and has that mean ε, and the sunlight is AM1.5G. The sphere is far smaller than the wavelength, and a value for a range is a mean over photon energy.", "r²SCAN+rVV10 puts the filled d bands of Cu too high, so any transitions from them begin too low, in a true metal by some tenths of an eV. These are the figures of the magnetic order that is given, and can change much with that order. The plasma energy and colour can be far off if the moments are false. Local fields would change ε most for light polarised perpendicular to its layers.", "The lowest plasmon is taken as the first energy at which ε₁ rises through zero with an ε₂ under 2, or under 5 if that zero is sharp. The strongest peak of energy loss can lie far higher. Over 8 eV ε₁ often grazes zero, so the plasmon can be many eV wide, and another zero could have counted. Its energy hasn't been tested against measurement.", "The remaining notes are on the crystal's structure and ground state.", "r²SCAN+rVV10 can give a metal moments that are too large, or that the real one lacks, and can choose the wrong order."], "caution": "The crystal's structure or ground state is in some doubt; see the notes after the results.", "structure": {"cell": {"a": 4.051, "b": 3.087, "c": 9.932}, "sites": [["Ti", "2e", 0.25, 0, 0.1502], ["Cu", "2f", 0.25, 0.5, 0.936], ["Bi", "2f", 0.25, 0.5, 0.6669]], "relaxed_in": "r²SCAN+rVV10", "starting_structure": "a calculated one from the Alexandria database"}, "values": {"unscreened_plasma_energy_of_free_electrons_eV": 3.79, "least_unscreened_plasma_energy_over_polarisations_eV": 1.06, "polarisation_of_plasmon_and_onset": "along b", "lowest_plasmon_eV": 14.92, "interband_onset_eV": null, "reflectance_percent": {"450 nm": 52, "550 nm": 50, "633 nm": 52, "650 nm": 53}, "permittivity_at_633_nm": {"ε1": 3.2, "ε2": 20}, "interband_ε2": {"0.5 eV": 30, "0.75 eV": 23, "1 eV": 21, "1.25 eV": 23, "1.5 eV": 26, "2 eV": 19, "3 eV": 15, "5 eV": 8.1}, "colour_CIELAB": {"L*": 76, "a*": 2, "b*": -1, "C*": 2}, "sunlight_absorbed_by_an_opaque_piece_percent": 46, "daylight_through_a_10_nm_film_percent": 24, "width_of_hyperbolic_range_eV": 0.2, "absorption_of_a_small_sphere_in_water_um2_per_um3": {"400 to 700 nm": 13, "700 to 1350 nm": 4.1}, "mean_interband_ε2_from_800_to_2500_nm": 24}, "ground_state": {"method": "r²SCAN+rVV10", "program": "dft", "energy_above_hull_meV_per_atom": 83, "magnetic_order": "ferromagnetic", "kind_of_order_is_decided_in_this_method": false}, "notes_on_the_results": {"notes": ["The free electrons' plasma energy is 3.79 eV (2.6 along a, 5.9 along b and 1.1 along c). The plasmon is given for light polarised along b, where the crystal conducts best. That polarisation's ε₁ first rises through zero at 2.37 eV, but with an ε₂ of 19 that is too damped to count as a plasmon. The lowest zero that is sharp, or has little loss, is the plasmon at 14.92 eV.", "Up to 8 eV, the mean ε₂ of the transitions between bands has a local peak of 26 at 1.5 eV. For light polarised along b, the ε₂ of the transitions between bands is already over 1 at 0.3 eV, the lowest energy that is looked at, so no onset is given. A clear window, in which it stays under 1 just above the plasmon, is looked for only where the plasmon lies under 5 eV.", "At 633 nm, by axis, ε is 6.3 + 17i along a, −5.9 + 20i along b and 9.1 + 22i along c. Depending on the polarisation, it reflects 47% along a, 60% along b and 51% along c, a contrast of 13 points.", "The absorption of a small sphere of it in water has no strong, clear peak between 0.5 and 5 eV, but rises to 61 μm² per μm³ by 5 eV. The sphere's plasmon needs ε₁ near −3.5 and a small ε₂.", "From 0.48 eV to 0.68 eV the crystal is hyperbolic: ε₁ is negative for one polarisation and positive for another, and in both larger in size than ε₂. The loss matters least at 0.55 eV, where ε is −0.01 + 30i along a, −84 + 66i along b and 19 + 14i along c. Its lower end is set by the positive ε₁, and just beyond it ε is 17 + 17i along c. Its upper end is set by the negative ε₁, and just beyond it ε is −50 + 50i along b.", "The remaining notes are on the crystal's structure and ground state.", "The magnetic order is undecided, since the lowest states are too close to rank with confidence."]}, "run_times": {"this_property": ["r²SCAN+rVV10 single point with independent-particle optics (6 atoms, 768 k-points, 384-point k-mesh for the optics, 94 bands, k·p interpolation between the k-points, spin-polarised): 28 s on 16 vCPUs (AMD EPYC)."]}}